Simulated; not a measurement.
{"title": "Diffusion of Ir through NiSi₂, by Ni vacancies", "series": ["Guests in NiSi₂, on the Ni site", "Ir in silicides, on a metal's site"], "method": "Plane-wave PAW DFT in our DFT code, in a neutral periodic cell of the ideal crystal, of fixed size, at 0 K, with no zero-point energy or spin–orbit coupling. The learned potential PET-MAD-S 1.6 proposed starting structures, and gives none of the values. r²SCAN relaxed them with quicker settings: a 2×2×2 k-mesh, a smearing of 0.2 eV, coarser grids, larger cores for a host's late metals, and plane waves that fade out around 390 eV. r²SCAN's energies are single points at those structures, on a 5×5×5 mesh (interpolated from a coarser one) with that cutoff at 570 eV and a search for lower electronic and magnetic states, and are extrapolated from a smearing of 0.1 eV to none. PBEsol, RPBE and optB86b-vdW gave single points on the coarse mesh, with spin only where r²SCAN has moments and with those structures stretched to each one's own lattice, and take r²SCAN's correction for the mesh.", "search": "The potential found 28 forms and tried 126 paths between them. r²SCAN then made 20 relaxations, screened the saddles that could matter by single points, and made 11 climbing-image elastic bands, from bent starts. No saddle's vibrations were calculated. The search allows one vacancy, within 6.9 Å of the guest, and at most one host atom on a wrong site, so it leaves out clusters of vacancies. This is diffusion through the perfect lattice, while in a real film grain boundaries are often much faster.", "definitions": "The migration barrier is the highest saddle of the lowest path found on which the guest can travel without end, over the defect's lowest form. The pair has to travel as a whole, so the vacancy must also get round the guest, or leave it and come back. A binding energy is positive where the two attract. The activation energies are the highest saddle over the lone guest on its site, with and without the cost of making the vacancy, and hold at low temperature while few guests are paired. But where a vacancy costs less than the binding energy, most guests on these sites are paired in equilibrium, so the one with equilibrium vacancies counts from the pair, and equals the migration barrier. Clusters aren't allowed for. A guest that prefers another sort of site has to pay that difference too. A removed host atom goes to a reservoir at either of two limits. Each is where the host meets that pure element (face-centred cubic Ni; diamond-cubic Si) or, if that comes first, where the other element's vacancies cost nothing. Each method has its own limits, which are named as in r²SCAN. These are outer bounds, which ignore antisites, the host's other compounds and any that the guest would form. A relaxation volume is by how much the defect would swell a free crystal, and directions are on the conventional cell's three axes.", "known_errors": "Against measurements, the main method's activation energies with equilibrium vacancies, taken at a pure element's chemical potential or midway between the two and not at these records' narrower limits, were 51% off on average (2.25 eV, and at worst 101% too high, for Mo in MoSi₂) for 10 cases in TiC, ZrC, NbC, NiAl, MoSi₂, TiSi₂, CoSi₂ and TiN, and 9 were too high. That misses our mark for the values. The other functionals erred alike. The cell's size and the search's limits explain a part. The rest, which wasn't tested, is probably that real samples are off stoichiometry, and diffuse by clusters of defects or along boundaries. So diffusion in a real film may be many decades faster. The barrier wasn't checked apart from the other terms. In tests, a final mesh 1.6 times as dense moved 9 barriers by 0.01 eV on average (0.4% of their size, and 0.03 eV at most), and 21 vacancies' formation energies by 0.03 eV on average (1.4% of their size, and 0.13 eV at most). Cells of twice the size moved 14 barriers by 0.09 eV on average (3.0% of their size, and 0.39 eV at most), and 12 vacancies' formation energies by 0.07 eV on average (2.3% of their size, and 0.29 eV at most). VASP in our DFT code's place moved 7 barriers by 0.01 eV on average (0.3% of their size, and 0.02 eV at most), and 4 vacancies' formation energies by 0.01 eV on average (0.3% of their size, and 0.02 eV at most). The search can miss a lower path or form. Of 53 routes that a test searched again, twice as hard and with other potentials, 4 ended with a saddle or a resting form over 0.1 eV lower, and 2 with one that much higher, by up to 23% of the barrier. Binding energies are less sure in proportion. The denser mesh moved 7 of them by 0.03 eV on average (9% of their size, and 0.06 eV at most), and the larger cells moved 10 by 0.04 eV (10%, and 0.14 eV at most).", "doubts": ["Some of these results are doubtful; see the notes after them."], "host": {"name": "NiSi₂", "structure": "fluorite", "space_group": "Fm-3m (225)", "r²SCAN lattice constants, Å": [5.386, 5.386, 5.386], "r²SCAN bulk modulus, GPa": 161, "supercell": "192 sites, at least 15.23 Å from their images", "formation energy, eV per atom": {"r²SCAN": -0.35, "PBEsol": -0.45, "RPBE": -0.31, "optB86b-vdW": -0.33}, "r²SCAN mean Bader charges, e": {"Ni": -0.97, "Si": 0.49}, "r²SCAN chemical potentials, in eV from the pure elements'": {"Ni-rich (where Si vacancies cost nothing)": {"Ni": -0.71, "Si": -0.17}, "Si-rich": {"Ni": -1.05, "Si": 0.0}}}, "values": {"migration barrier, eV": {"r²SCAN": 4.81, "PBEsol": 4.34, "RPBE": 3.99, "optB86b-vdW": 4.04}, "vacancy's formation energy, eV": {"against pure Ni": {"r²SCAN": 2.5, "PBEsol": 2.41, "RPBE": 2.22, "optB86b-vdW": 2.18}, "Ni-rich (where Si vacancies cost nothing)": {"r²SCAN": 1.78, "PBEsol": 2.41, "RPBE": 2.22, "optB86b-vdW": 2.18}, "Si-rich": {"r²SCAN": 1.45, "PBEsol": 1.05, "RPBE": 1.28, "optB86b-vdW": 1.2}}, "activation energy with equilibrium vacancies, eV": {"Ni-rich (where Si vacancies cost nothing)": {"r²SCAN": 6.59, "PBEsol": 6.75, "RPBE": 6.2, "optB86b-vdW": 6.22}, "Si-rich": {"r²SCAN": 6.26, "PBEsol": 5.39, "RPBE": 5.26, "optB86b-vdW": 5.24}}, "binding energy of the lowest pair, eV": {"r²SCAN": 0.0, "PBEsol": 0.0, "RPBE": 0.0, "optB86b-vdW": 0.0}, "activation energy at a fixed concentration of vacancies, eV": {"r²SCAN": 4.81, "PBEsol": 4.34, "RPBE": 3.99, "optB86b-vdW": 4.04}, "r²SCAN binding energy of a pair 6.6 Å apart, eV": 0.0, "the path's highest hop that moves the guest": {"in which": "the guest moves 2.39 Å", "its top over the lowest pair, eV": {"r²SCAN": 2.94, "PBEsol": 2.71, "RPBE": 2.55, "optB86b-vdW": 2.65}}, "directions": "That barrier is for travel in all three dimensions.", "agreement": "r²SCAN, PBEsol, RPBE and optB86b-vdW put the migration barrier from 3.99 to 4.81 eV, a spread of 17% of r²SCAN's value."}, "rates": {"about": "Each is log₁₀ of a rate in s⁻¹, as ν exp(−E/kT) with that functional's energy. ν is 5.7 THz, the frequency in a sine-shaped well of the limiting hop's r²SCAN height, length and mass. That leaves out the entropy and the number of equivalent hops, which can add two or more decades, and an error of 0.1 eV is 0.75 decades at 400 °C.", "one pair's passages over the highest saddle": {"100 °C": {"r²SCAN": -52.2, "PBEsol": -45.9, "RPBE": -41.1, "optB86b-vdW": -41.7}, "400 °C": {"r²SCAN": -23.3, "PBEsol": -19.7, "RPBE": -17.1, "optB86b-vdW": -17.5}, "800 °C": {"r²SCAN": -9.8, "PBEsol": -7.6, "RPBE": -6.0, "optB86b-vdW": -6.2}}}, "the lowest form, in r²SCAN": {"form": "The guest is on a site of Ni, 0.0 Å from its centre. Empty site: Ni (6.6 Å from the guest).", "guest's nearest atoms' distances, Å": {"Si": [2.42, 2.42, 2.43, 2.43, 2.43, 2.43, 2.43, 2.43]}, "guest's Bader charge, e": -2.37, "guest's Bader volume, Å³": 23.0, "guest's moment, μB": 0.0, "relaxation volume, Å³": 0.1, "atoms around the guest (x y z from it, Å)": "Si 1.40 1.40 -1.40; Si 1.40 -1.40 -1.40; Si -1.40 1.40 -1.40; Si -1.40 -1.40 -1.40; Si 1.40 -1.39 1.41; Si -1.40 -1.40 1.40; Si -1.39 1.40 1.41; Si 1.40 1.40 1.41"}, "the highest saddle, in r²SCAN": {"on a hop in which": "an atom of Ni moves 2.87 Å", "that atom's nearest atoms' distances, Å": {"Si": [2.01, 2.15, 2.15], "Ir": [2.53], "Ni": [2.61]}, "guest's nearest atoms' distances, Å": {"Si": [2.34, 2.43, 2.47, 2.48, 2.5, 2.57, 2.7], "Ni": [2.53, 2.64]}, "guest's Bader charge, e": -1.47, "guest's Bader volume, Å³": 20.6, "guest's moment, μB": 0.0, "relaxation volume, Å³": 8.0, "atoms around the guest (x y z from it, Å)": "Si 1.31 1.30 1.43; Si 2.40 -0.31 -0.24; Si 0.31 -2.45 -0.20; Si -0.39 -0.36 2.42; Si -0.07 -0.10 -2.50; Ni -1.75 -1.81 -0.18; Si -0.19 2.56 -0.10; Ni -1.60 1.45 -1.52; Si -2.69 0.11 -0.02"}, "path": {"about": "Energies here are r²SCAN's with the quicker settings, over form A, which is the lowest with the final ones. These hops can be repeated without end, and each round advances the guest by 3.3 Å along [2 -1 -1] on average.", "forms": {"A": {"energy, eV": 0.0, "form": "The guest is on a site of Ni, 0.0 Å from its centre. Empty site: Ni (6.6 Å from the guest)."}, "B": {"energy, eV": 3.0, "form": "The guest is on a site of Ni, 0.09 Å from its centre. Empty or shared sites: Ni (3.7 Å from the guest), Ni (6.5 Å from the guest). An atom of Ni (4.9 Å from the guest) lies off the sites, 2.23 Å from an atom of Si."}, "C": {"energy, eV": 0.01, "form": "The guest is on a site of Ni, 0.08 Å from its centre. Empty site: Ni (3.7 Å from the guest)."}, "D": {"energy, eV": 0.72, "form": "The guest is on a site of Ni, 0.11 Å from its centre. Empty or shared site: Si (2.4 Å from the guest). An atom of Si (3.8 Å from the guest) stands on a site of Ni."}, "E": {"energy, eV": 1.6, "form": "The guest is on a site of Si, 0.11 Å from its centre. Empty or shared site: Ni (2.3 Å from the guest). An atom of Si (2.4 Å from the guest) stands on a site of Ni."}, "F": {"energy, eV": 3.76, "form": "The guest is on a site of Si, 0.1 Å from its centre. Empty or shared sites: Ni (2.4 Å from the guest), Ni (2.4 Å from the guest). An atom of Si (2.4 Å from the guest) stands on a site of Ni. An atom of Ni (2.7 Å from the guest) lies off the sites, 2.25 Å from an atom of Si."}}, "hops": [{"from": "A", "to": "B", "in which": "an atom of Ni moves 2.74 Å", "top, eV": 3.48}, {"from": "B", "to": "C", "in which": "an atom of Ni moves 2.24 Å", "top, eV": 3.49}, {"from": "C", "to": "D", "in which": "an atom of Si moves 2.1 Å", "top, eV": 1.21}, {"from": "D", "to": "E", "in which": "the guest moves 2.39 Å", "top, eV": 3.0}, {"from": "E", "to": "F", "in which": "an atom of Ni moves 2.87 Å", "top, eV": 4.88}, {"from": "F", "to": "E", "in which": "an atom of Ni moves 2.87 Å", "top, eV": 4.88}, {"from": "E", "to": "D", "in which": "the guest moves 2.39 Å", "top, eV": 3.0}, {"from": "D", "to": "C", "in which": "an atom of Si moves 2.1 Å", "top, eV": 1.21}, {"from": "C", "to": "B", "in which": "an atom of Ni moves 2.24 Å", "top, eV": 3.49}, {"from": "B", "to": "A", "in which": "an atom of Ni moves 2.74 Å", "top, eV": 3.48}]}, "notes_on_the_results": {"doubts": ["A host atom's hop limits the path, and atoms can take wrong sites well under its top. Cycles with two host atoms on wrong sites weren't tried, so the barrier is an upper bound."]}, "run_times": ["r²SCAN relaxation of the perfect supercell, in our DFT code (192 atoms): 103 s on 16 vCPUs (AMD EPYC).", "r²SCAN single points at the full cutoff, on the fine mesh with a search for lower electronic states, and on the coarse mesh, in our DFT code, 7 runs (191 to 192 atoms): 69 to 89 s each on one H100.", "single points in PBEsol, RPBE, optB86b-vdW, in our DFT code, 4 runs (191 to 192 atoms): 13 to 40 s each on one H100.", "relaxations of a reference crystal or molecule in each functional, in our DFT code, 8 runs (1 to 8 atoms): 8 to 32 s each on 8 vCPUs (AMD EPYC, AMD EPYC 9755, Intel Xeon Platinum 8488C).", "a search for forms and paths with the learned potential PET-MAD-S 1.6, which only proposes structures (191 atoms): 4,306 s on 16 vCPUs (AMD EPYC).", "a stretch of the search for the lowest path, which is many r²SCAN relaxations and elastic bands, in our DFT code (191 atoms): 319 s on one H100.", "a search for single sites' forms with the learned potential PET-MAD-S 1.6, which only proposes structures, 2 runs (191 to 192 atoms): 106 to 350 s each on 8 vCPUs (AMD EPYC, Intel Xeon).", "r²SCAN relaxations of one site, in our DFT code, 2 runs (191 to 192 atoms): 213 to 345 s each on 8 vCPUs (AMD EPYC, AMD EPYC 9755)."]}